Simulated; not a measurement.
{"formula": "La3Ga5ZrO14", "space_group": "P321", "property": "relaxed structure and formation energy", "method": {"name": "r²SCAN", "program": "dft", "known_error": "On oxides and halides in our tests, it missed measured formation enthalpies by 0.07 eV per atom and volumes by 1% on average. Its competing phases and elements may have used any of our builds. Put on one zero, their energies agreed within 0.13 meV per atom in nine of ten, but about one magnetic run in fifty ended in another state."}, "notes": ["A learned potential took the relaxation's first steps, and DFT finished it. No distortion of lower symmetry was looked for, except any that an order of spins or orbitals brings, so the crystal may be unstable against one.", "The hull is built from a list of measured and predicted phases of these elements, in the same method. Most of those were relaxed by a learned potential and then loosely by DFT, which in a few left the potential's cell as it was.", "In our tests the cohesive energies of 22 transition metals missed by 0.4 eV per atom on average, and a compound carries its elements' errors in proportion.", "A label such as Ga1 counts that element's sites, in the structure's order.", "Our list of phases has no other structure of this formula, so none was compared.", "The relaxed crystal is itself among the listed phases, one from the Materials Project.", "The gap in r²SCAN is typically 20 to 30% too narrow, by our tests."], "structure": {"cell": {"a": 8.301, "c": 5.168}, "sites": [["La", "3e", 0.4267, 0, 0], ["Ga", "2d", "1/3", "2/3", 0.469], ["Ga", "3f", 0.7529, 0, 0.5], ["Zr", "1a", 0, 0, 0], ["O", "2d", "1/3", "2/3", 0.818], ["O", "6g", 0.083, 0.2295, 0.7551], ["O", "6g", 0.1467, 0.6875, 0.3032]], "relaxed_in": "r²SCAN", "before_relaxation": {"source": "a calculated one from the Materials Project", "space_group": "P321", "cell": {"a": 8.356, "c": 5.217}, "sites": [["La", "3e", 0.4265, 0, 0], ["Ga", "2d", "1/3", "2/3", 0.4698], ["Ga", "3f", 0.7543, 0, 0.5], ["Zr", "1a", 0, 0, 0], ["O", "2d", "1/3", "2/3", 0.819], ["O", "6g", 0.0799, 0.2297, 0.7546], ["O", "6g", 0.1465, 0.688, 0.3008]]}}, "values": {"formation_energy_eV_per_atom": -2.876, "energy_above_hull_meV_per_atom": 4, "cohesive_energy_eV_per_atom": 5.98, "band_gap_eV": 4.52, "gap_is_direct": false, "least_direct_gap_eV": 4.57, "density_g_per_cm3": 5.82, "volume_Å3_per_atom": 13.41, "magnetic_order": "none", "dimensions_of_bonding": 3, "is_polar": false, "nearest_neighbours_Å": {"Ga–O": 1.8, "Zr–O": 2.1, "La–O": 2.43}, "neighbours": {"La": "8 O at 2.43 to 2.93 Å", "Ga1 and Ga2": "4 O at 1.80 to 1.86 Å [GaO₄ tetrahedron, angles 100 to 132°]", "Zr": "6 O at 2.10 Å [ZrO₆ octahedron, angles 84 to 104°]", "O1": "1 Ga at 1.80 Å and 3 La at 2.65 Å", "O2": "1 Ga at 1.85 Å, 1 Zr at 2.10 Å (Ga–O–Zr 113°) and 1 La at 2.43 Å", "O3": "2 Ga at 1.85 and 1.86 Å (118° apart) and 2 La at 2.45 and 2.93 Å"}, "shortest_distances_of_other_pairs_Å": {"Ga–Ga": 3.19, "Ga–Zr": 3.3, "La–Ga": 3.46, "La–Zr": 3.54}, "lowest_mixture_of_other_formulas": [{"formula": "La3Ga5O12", "space_group": "Ia-3d", "share_of_atoms": 0.58, "formation_energy_eV_per_atom": -2.747, "structure_is_from": "the Materials Project"}, {"formula": "La2Zr2O7", "space_group": "Fd-3m", "share_of_atoms": 0.239, "formation_energy_eV_per_atom": -3.801, "structure_is_from": "the Materials Project"}, {"formula": "Ga2O3", "space_group": "C2/m", "share_of_atoms": 0.181, "formation_energy_eV_per_atom": -2.087, "structure_is_from": "the Materials Project"}], "energy_above_that_mixture_meV_per_atom": 4}, "notes_on_the_results": {"notes": ["Through its 8 O, La shares edges with 4 La, 2 Ga and 1 Zr, and corners with 8 Ga. Through its 4 O, Ga1 shares edges with 3 La, and corners with 3 La and 3 Ga (Ga–O–Ga 118°). Through its 4 O, Ga2 shares corners with 6 La, 2 Ga (Ga–O–Ga 118°) and 2 Zr. Through its 6 O, Zr shares edges with 3 La, and corners with 6 Ga.", "The formation energy is relative to double hcp La, α-Ga, ω-Zr (lower in r²SCAN than its usual form) and O₂ molecules.", "No moments survive from a start with parallel spins.", "The band gap is indirect, from a point near k = (0, 0, 0.44) to Γ. The least direct gap lies at Γ. Here k is in the reciprocal axes of the conventional cell."]}, "run_times": {"relaxation_and_ground_state": ["The learned potential PET-MAD, first guess at the structure, which DFT may not use (23 atoms): 12 s on 4 vCPUs (Intel Xeon).", "r²SCAN single point, 2 runs (23 atoms): 63 s (36 k-points, spin-polarised) and 65 s (175 k-points) on 4 vCPUs.", "r²SCAN relaxation (23 atoms, 36 k-points, 5 steps): 32 s on 4 vCPUs (Intel Xeon 6975P-C).", "r²SCAN single point with band energies, 3 runs (23 atoms, 36 k-points): from 22 s (bands at 58 k-points) to 60 s (bands at 8 k-points) on 4 vCPUs, summing to 1.7 min.", "Together these used 18 vCPU-minutes."]}}